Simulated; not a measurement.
{"formula": "RbPH2", "space_group": "C2/c", "property": "refractive index and optical absorption", "method": {"name": "r²SCAN by independent particles, moved to HSE06's gap, without excitons, local fields, phonons or spin–orbit coupling", "program": "dft", "known_error": "In our tests on 54 crystals with direct gaps over 1.2 eV, it missed the refractive index measured below the gap by 3% on average, while Abbe numbers were about a quarter too high, and absorption near the edge was often only half the measured."}, "notes": ["The onsets share the error of HSE06's gap. In our tests on 150 semiconductors to which it gave 1 to 4 eV, HSE06 missed the measured gap by 0.3 eV on average, and was up to about 1 eV too narrow in ionic ones.", "Coordinates of k are in the reciprocal axes of the conventional cell.", "The remaining notes are on the crystal's structure and ground state.", "The gap in r²SCAN is typically 20 to 30% too narrow, by our tests."], "values": {"refractive_index_at_long_wavelengths": 1.76, "electronic_permittivity": 3.11, "refractive_index_at_589_nm": 1.84, "refractive_index_at_589_nm_by_polarisation": {"at 52° from a": 1.77, "along b": 1.81, "at 37° from c": 1.92}, "birefringence_at_long_wavelengths": 0.094, "birefringence_at_589_nm": 0.149, "abbe_number": 13, "onset_of_direct_absorption_at_1_per_μm_eV": 2.99, "onset_above_band_gap_eV": 0.03, "onset_of_direct_absorption_at_10_per_μm_eV": 3.92, "direct_absorption_at_589_nm_per_μm": 0, "efficiency_of_an_ideal_solar_cell_0.5_μm_thick_by_direct_absorption_percent": 4.4}, "structure": {"cell": {"a": 7.188, "b": 7.291, "c": 7.154, "beta": 105.21}, "sites": [["Rb", "4e", 0, 0.2282, 0.25], ["P", "4e", 0, 0.7493, 0.25], ["H", "8f", 0.117, 0.3854, 0.8712]], "relaxed_in": "r²SCAN", "starting_structure": "a calculated one from the Alexandria database"}, "ground_state": {"method": "r²SCAN", "program": "dft", "energy_above_hull_meV_per_atom": 0, "magnetic_order": "none"}, "notes_on_the_results": {"notes": ["Every transition is moved up by 0.47 eV, which makes the least direct gap 2.96 eV, as in HSE06. That is also its band gap.", "The transition across r²SCAN's least direct gap, at a point near k = (0.05, 0, 0.06), is allowed: its Kane energy 2|p|²/m is 1.11 eV, as a mean over polarisations.", "Some polarisation reaches 1 per μm at 2.96 eV, and at 3.80 eV all of them do, a spread of 0.84 eV. The first polarisation lies at 37° from a and the last at 52° from a, 89° apart.", "Up to 10 eV, the mean ε₂, smoothed by 0.1 eV, has peaks of 3.7 at 6.6 eV and 3.7 at 9.1 eV.", "Sunlight (AM1.5G) offers 2.1 mA/cm² above the band gap of 2.96 eV, of which a film 500 nm thick on a mirror, with no reflection at its front, absorbs 1.8. With only the radiative loss of a perfect absorber with that gap, a film's efficiency would be 4.4%."]}, "run_times": {"this_property": ["HSE06 single point with band energies (8 atoms, 50 k-points, bands at 4 k-points): 7 s on 16 vCPUs (Intel Xeon).", "r²SCAN single point with independent-particle optics (8 atoms, 96 k-points, 24-point k-mesh for the optics, 51 bands, k·p interpolation between the k-points): 30 s on 4 vCPUs (Intel Xeon).", "r²SCAN single point with independent-particle optics (8 atoms, 96 k-points, 1 k-point for the optics, 14 empty bands): 12 s on 4 vCPUs (Intel Xeon).", "Together these used 4.7 vCPU-minutes."]}}